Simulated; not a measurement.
{"formula": "C14H18Cu2N2O14", "space_group": "P-1", "property": "electric field gradients and quadrupole couplings", "method": {"name": "r²SCAN+rVV10", "program": "dft", "known_error": "In our tests on 74 crystals, none a known magnet or with a U, 83 quadrupole couplings lay typically 10% from the measured ones, but small ones can be far off, and in four salts with nearly degenerate d orbitals Fe's Mössbauer splittings were mostly 1.6 to 3 times too large."}, "notes": ["The gradients are for atoms at rest. Vzz is the tensor's principal value of largest size. A coupling is the size of eQVzz/h, for the isotope's tabulated quadrupole moment Q (Stone, IAEA, INDC(NDS)-0833, 2021). A site's number counts its element's sites in the structure's order.", "The gradients are those of the magnetic state, whose order, uneven filling of the orbitals or slight distortion can give a site a gradient or an asymmetry that the structure's symmetry forbids. Where it makes a site's atoms differ, the largest is given. An NQR line leaves out the hyperfine field of that order, which would split it.", "Our tests had no ²H, and no ¹⁴N in a molecule. Where water or a CH₃, NH₃ or NH₄ group turns, a measured coupling is an average, and can be far smaller.", "The remaining notes are on the crystal's structure and ground state.", "r²SCAN binds monovalent Cu in oxides too weakly against divalent Cu and the metal, by about 0.1 eV for each Cu atom in our test against measurement. So it makes Cu₂O unstable against CuO and Cu, though the real one is stable.", "Without a U, the gap in r²SCAN+rVV10 of a compound with moments on an open d shell can be several times too narrow.", "r²SCAN+rVV10 can choose the wrong magnetic order, or give one to a crystal that really has none."], "caution": "Some of these results are doubtful; see the notes after them.", "values": {"sites": {"N": {"Vzz_1e21_V_per_m2": -6.7, "asymmetry": 0.41, "isotope": "14N", "quadrupole_coupling_size_MHz": 3.31, "highest_NQR_line_MHz": 2.82}, "H1": {"Vzz_1e21_V_per_m2": 2.64, "asymmetry": 0.09, "isotope": "2H", "quadrupole_coupling_size_MHz": 0.182, "highest_NQR_line_MHz": 0.141}, "H2": {"Vzz_1e21_V_per_m2": 2.75, "asymmetry": 0.08, "isotope": "2H", "quadrupole_coupling_size_MHz": 0.19, "highest_NQR_line_MHz": 0.146}, "H3": {"Vzz_1e21_V_per_m2": 2.89, "asymmetry": 0.06, "isotope": "2H", "quadrupole_coupling_size_MHz": 0.2, "highest_NQR_line_MHz": 0.153}, "H4": {"Vzz_1e21_V_per_m2": 3.86, "asymmetry": 0.11, "isotope": "2H", "quadrupole_coupling_size_MHz": 0.267, "highest_NQR_line_MHz": 0.207}, "H5": {"Vzz_1e21_V_per_m2": 3.79, "asymmetry": 0.13, "isotope": "2H", "quadrupole_coupling_size_MHz": 0.262, "highest_NQR_line_MHz": 0.205}, "H6": {"Vzz_1e21_V_per_m2": 2.59, "asymmetry": 0.07, "isotope": "2H", "quadrupole_coupling_size_MHz": 0.179, "highest_NQR_line_MHz": 0.138}, "H7": {"Vzz_1e21_V_per_m2": 2.67, "asymmetry": 0.05, "isotope": "2H", "quadrupole_coupling_size_MHz": 0.185, "highest_NQR_line_MHz": 0.141}, "H8": {"Vzz_1e21_V_per_m2": 3.21, "asymmetry": 0.12, "isotope": "2H", "quadrupole_coupling_size_MHz": 0.222, "highest_NQR_line_MHz": 0.173}, "H9": {"Vzz_1e21_V_per_m2": 3.49, "asymmetry": 0.13, "isotope": "2H", "quadrupole_coupling_size_MHz": 0.241, "highest_NQR_line_MHz": 0.189}, "Cu": {"Vzz_1e21_V_per_m2": -16.9, "asymmetry": 0.94, "Vzz_axis": "towards a neighbouring O", "isotope": "63Cu", "quadrupole_coupling_size_MHz": 89.8, "highest_NQR_line_MHz": 51.1}, "C1": {"Vzz_1e21_V_per_m2": 3.16, "asymmetry": 0.96}, "C2": {"Vzz_1e21_V_per_m2": 3.01, "asymmetry": 0.91}, "C3": {"Vzz_1e21_V_per_m2": 3.87, "asymmetry": 0.28}, "C4": {"Vzz_1e21_V_per_m2": 2.86, "asymmetry": 0.04}, "C5": {"Vzz_1e21_V_per_m2": 2.57, "asymmetry": 0.34}, "C6": {"Vzz_1e21_V_per_m2": 3.56, "asymmetry": 0.45}, "C7": {"Vzz_1e21_V_per_m2": 2.31, "asymmetry": 0.39}, "O1": {"Vzz_1e21_V_per_m2": 9.05, "asymmetry": 0.92, "isotope": "17O", "quadrupole_coupling_size_MHz": 5.6, "highest_NQR_line_MHz": 1.5}, "O2": {"Vzz_1e21_V_per_m2": -11.3, "asymmetry": 0.66, "isotope": "17O", "quadrupole_coupling_size_MHz": 6.97, "highest_NQR_line_MHz": 1.95}, "O3": {"Vzz_1e21_V_per_m2": -14.3, "asymmetry": 0.78, "isotope": "17O", "quadrupole_coupling_size_MHz": 8.87, "highest_NQR_line_MHz": 2.43}, "O4": {"Vzz_1e21_V_per_m2": 10.7, "asymmetry": 0.7, "isotope": "17O", "quadrupole_coupling_size_MHz": 6.63, "highest_NQR_line_MHz": 1.84}, "O5": {"Vzz_1e21_V_per_m2": 8.71, "asymmetry": 0.88, "isotope": "17O", "quadrupole_coupling_size_MHz": 5.39, "highest_NQR_line_MHz": 1.46}, "O6": {"Vzz_1e21_V_per_m2": -12.8, "asymmetry": 0.42, "isotope": "17O", "quadrupole_coupling_size_MHz": 7.94, "highest_NQR_line_MHz": 2.31}, "O7": {"Vzz_1e21_V_per_m2": -12.8, "asymmetry": 0.77, "isotope": "17O", "quadrupole_coupling_size_MHz": 7.93, "highest_NQR_line_MHz": 2.18}}}, "structure": {"cell": {"a": 7.175, "b": 8.08, "c": 9.041, "alpha": 72.38, "beta": 78.34, "gamma": 66.54}, "sites": [["N", "2i", 0.0986, 0.0697, 0.0668], ["H", "2i", -0.005, 0.3162, 0.8967], ["H", "2i", 0.1833, 0.8143, 0.2277], ["H", "2i", 0.164, 0.4936, 0.4839], ["H", "2i", 0.173, -0.0031, 0.6091], ["H", "2i", 0.2398, 0.156, 0.4986], ["H", "2i", 0.2846, 0.3826, 0.9181], ["H", "2i", 0.4729, 0.2929, 0.0271], ["H", "2i", 0.4353, 0.0739, 0.6952], ["H", "2i", 0.4765, 0.146, 0.8247], ["Cu", "2i", 0.2159, 0.1738, 0.1781], ["C", "2i", 0.0032, 0.8248, 0.0577], ["C", "2i", 0.1021, 0.8958, 0.1253], ["C", "2i", 0.1468, 0.6521, 0.7054], ["C", "2i", 0.3113, 0.4967, 0.4916], ["C", "2i", 0.3329, 0.5757, 0.6008], ["C", "2i", 0.4497, 0.3382, 0.2726], ["C", "2i", 0.4766, 0.4206, 0.3906], ["O", "2i", 0.0311, 0.8202, 0.6582], ["O", "2i", 0.1024, 0.5458, 0.828], ["O", "2i", 0.2363, 0.0842, 0.6064], ["O", "2i", 0.2905, 0.2945, 0.3001], ["O", "2i", 0.381, 0.2631, 0.9779], ["O", "2i", 0.4227, 0.6798, 0.843], ["O", "2i", 0.4568, 0.9164, 0.2595]], "relaxed_in": "r²SCAN+rVV10", "starting_structure": "a measured one from the Crystallography Open Database"}, "ground_state": {"method": "r²SCAN+rVV10", "program": "dft", "energy_above_hull_meV_per_atom": 152, "magnetic_order": "antiferromagnetic"}, "notes_on_the_results": {"notes": ["By Löwdin's projections, Cu's d orbitals hold 9.29 electrons, and dxy + dx²−y² − (dxz + dyz)/2 − dz² is −0.57, with z along the axis of Vzz. These counts move charge from anions to cations, so they compare only between sites with like neighbours, and to about 0.03 electron. A positive imbalance makes Vzz more positive, but uneven p orbitals, which aren't counted, often outweigh it.", "Where the asymmetry is near 1, Vzz's sign and axis say little."]}, "run_times": {"this_property": ["r²SCAN+rVV10 single point with electric field gradients (50 atoms, 100 k-points, spin-polarised): 2.3 min on 16 vCPUs (AMD EPYC).", "r²SCAN+rVV10 single point (50 atoms, 100 k-points, spin-polarised): 3.2 min on 16 vCPUs (AMD EPYC).", "Together these used 89 vCPU-minutes."]}}